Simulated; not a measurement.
{"formula": "TiNb6Rh", "space_group": "Cmmm", "property": "magnetic moments under pressure", "method": {"name": "r²SCAN, from cells of slightly less and more volume with the shape and atoms relaxed, at 0 K", "program": "dft", "known_error": "In our tests of r²SCAN on three strongly magnetic metals, the net moment's fall with pressure was within 12% of the measured one in two of them, but three times too small in YFe₂, and in 29 crystals whose d ln m/d ln V was 1 or more, another meta-GGA found no magnetic order in half, and typically differed by a factor of two in the rest."}, "caution": "Some of these results are doubtful; see the notes after them.", "structure": {"cell": {"a": 6.545, "b": 9.119, "c": 4.606}, "sites": [["Ti", "2a", 0, 0, 0], ["Nb", "4e", 0.25, 0.25, 0], ["Nb", "4h", 0.2529, 0, 0.5], ["Nb", "4j", 0, 0.246, 0.5], ["Rh", "2b", 0.5, 0, 0]], "relaxed_in": "r²SCAN", "starting_structure": "a calculated one from the Alexandria database"}, "values": {"log_moment_slope_with_log_volume": null, "hydrostatic_bulk_modulus_GPa": null}, "ground_state": {"method": "r²SCAN", "program": "dft", "energy_above_hull_meV_per_atom": 78, "magnetic_order": "ferromagnetic", "kind_of_order_is_decided_in_this_method": false}, "notes_on_the_results": {"notes": ["Under pressure the cell's shape doesn't follow smoothly, so the numbers that follow may be far off, and don't count as results. With 2% less and more volume (steps of 0.02 in ln V), and the shape and atoms relaxed, in the same magnetic order, the pressure changes by +3.69 and −3.41 GPa, which is a bulk modulus of 177 GPa. Each 1% of volume changes a by 0.36%, b by 0.41% and c by 0.23%. The integral of the spin density's size, which is 0.11 μB per atom, changes by −28.93% when squeezed and by +23.32% when stretched, so d ln m/d ln V is 13.06. The net moment changes by −0.225 and +0.177 μB per formula unit.", "Its elastic constants didn't settle whether the structure is mechanically stable, and these results are for it with its symmetry kept.", "The remaining notes are on the crystal's structure and ground state.", "The magnetic order is undecided, since the lowest states are too close to rank with confidence. DFT often gives a metal weak moments that the real one lacks, so this one's may not be real."]}, "run_times": {"this_property": ["r²SCAN relaxation in a fixed cell, 9 runs (8 atoms, 672 k-points, spin-polarised): from 25 s (1 step) to 58 s (3 steps) on 16 vCPUs (Intel Xeon), summing to 6.0 min."]}}